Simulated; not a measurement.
{"formula": "ZnGa12Al6", "space_group": "R-3", "property": "orbital make-up of the electronic states", "method": {"name": "r²SCAN, with Löwdin's projections of the states", "program": "our DFT code", "known_error": "In our tests on 61 crystals, our DFT code and VASP agreed within 0.05 eV on a centre and 1 point on a share nine times in ten, but another choice of orbitals often changes a share by 10 to 60% of itself, and typically moves a centre by 0.1 eV, or by 0.3 for an early metal's d and 0.7 for a metal's p."}, "notes": ["Our DFT code projects the states on free atoms' orbitals, made orthogonal by Löwdin's method, and our own script averages over energy, so counts and shares are approximate.", "A shell's centre is the mean energy of the middle 80% of its filled states, over all its element's atoms, and its marks are the means around their 10% and 90% points. Its count includes its share of the bonds, so a formally empty shell has one too.", "In our tests against measurement (in arXiv:1505.05245 and arXiv:2007.11150), r²SCAN put the d states of Zn and Cd 1.6 to 3.2 eV too high.", "Energies are from the Fermi level, and states are counted down to −17 eV. A shell may have gaps between its marks, so its centre is a mean and needn't be a level. Weight in a distant band can pull a mark far out, and the centre too.", "Densities of states are of both spins, and are converged to about 5%, except beside narrow peaks and in dips. Those at the Fermi level are averaged over about 0.1 eV, so beside a steep edge they take in its tail.", "The rest of the states lies in shells that aren't named, such as most elements' outer s, or in no orbital, as between the atoms. Most metals' empty p shells aren't projected on, so their neighbours' counts and shares take in part of that weight."], "values": {"filled_shells": {"Zn 3d": {"electrons_per_atom": 9.9, "centre_eV": -8.08, "lower_mark_eV": -8.3, "upper_mark_eV": -7.6}, "Ga 4s": {"electrons_per_atom": 1.2, "centre_eV": -5.59, "lower_mark_eV": -10.1, "upper_mark_eV": -1.1}, "Ga 4p": {"electrons_per_atom": 1.9, "centre_eV": -4.19, "lower_mark_eV": -9.1, "upper_mark_eV": -0.7}, "Al 3p": {"electrons_per_atom": 2.0, "centre_eV": -4.53, "lower_mark_eV": -9.3, "upper_mark_eV": -0.9}}, "states_at_the_fermi_level_per_eV_per_atom": 0.34, "mean_states_per_eV_per_atom_in_ranges_from_the_fermi_level": {"−1.5 to 0 eV": 0.35, "−0.3 to 0 eV": 0.36, "0 to 0.3 eV": 0.36, "0 to 1.5 eV": 0.38}, "shares_at_the_fermi_level_percent": {"Ga 4p": 45, "Al 3p": 20, "Ga 4s": 20, "the rest": 14}, "states_at_the_fermi_level_per_eV_per_atom_of_its_element": {"Zn 3d": 0.015, "Ga 4s": 0.11, "Ga 4p": 0.25, "Al 3p": 0.22}}, "structure": {"cell": {"a": 11.612, "c": 8.68}, "sites": [["Zn", "3a", 0, 0, 0], ["Ga", "18f", 0.0133, 0.2323, 0.438], ["Ga", "18f", 0.0662, 0.5908, 0.6316], ["Al", "18f", 0.0056, 0.8627, 0.2581]], "relaxed_in": "r²SCAN", "starting_structure": "a calculated one from the Alexandria database"}, "ground_state": {"method": "r²SCAN", "program": "our DFT code", "energy_above_hull_meV_per_atom": 119, "magnetic_order": "none"}, "notes_on_the_results": {"notes": ["Within 1.5 eV of the Fermi level the density of states, per eV and atom and averaged over about 0.1 eV, is highest (0.41) at +0.95 eV. Within 1.5 eV of the Fermi level it is lowest (0.30) at −1.35 eV."]}, "run_times": {"this_property": ["Our DFT code, r²SCAN single point with density of states (19 atoms, 6×6×6 k-mesh, 10×10×10 k-mesh for the density of states): 81 s on 16 vCPUs (Intel Xeon)."]}}